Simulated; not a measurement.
{"formula": "La2Ti2O5Se2", "space_group": "C2/m", "property": "lattice thermal conductivity", "of": {"temperature_K": 600}, "method": {"name": "the phonons' Boltzmann equation with three-phonon, four-phonon and isotope scattering, and wave-like tunnelling between branches, on forces from r²SCAN", "program": "The DFT code, phono3py 4.13 and FourPhonon 1.3, with our own scripts for the force constants", "known_error": "In our tests near 300 K, some in PBEsol, crystals that were too anharmonic for this method or had imaginary modes came out at 0.3 to 4 times the measured value."}, "notes": ["The crystal is taken as perfectly ordered, and any mixing of its elements on one kind of site, as in a solid solution, would usually lower the conductivity, and greatly if their masses differ widely.", "Wavevectors q are in the reciprocal axes of the conventional cell."], "caution": "Some of these results are doubtful; see the notes after them.", "values": {"conductivity_W_per_m_K": null}, "structure": {"cell": {"a": 5.594, "b": 5.588, "c": 12.422, "beta": 102.67}, "sites": [["La", "4i", 0.3429, 0, 0.6853], ["Ti", "4i", 0.0549, 0, 0.1478], ["O", "2a", 0, 0, 0], ["O", "8j", 0.1499, 0.246, 0.8184], ["Se", "4i", 0.2013, 0, 0.4019]], "relaxed_in": "r²SCAN", "starting_structure": "a calculated one from the Alexandria database"}, "ground_state": {"method": "r²SCAN", "program": "dft", "energy_above_hull_meV_per_atom": 42, "magnetic_order": "none"}, "notes_on_the_results": {"notes": ["The conductivity isn't settled, since at 600 K the calculated widths of its phonons are on average 9.8% of their frequencies, and we trust this perturbation theory only up to 8%. The fitted force constants give no imaginary phonon.", "The solution itself came to 1.97 W/(m K), as a mean over directions. That and the figures below may be far off, and count as no values. In our tests, crystals that were too anharmonic mostly came out at 0.4 to 0.9 times their measured conductivities, but CuI at 4 times. The force constants were fitted to the forces in 128 randomly displaced supercells, with Born charges found by perturbation theory with r²SCAN.", "By direction, the solution came to 2.28 W/(m K) along a, 2.37 along b and 1.33 along c, and its principal values are 1.27, 2.28 and 2.37. The lowest lies 2° from the normal to a and b.", "The heat capacity is 2.29 MJ/(m³ K). In displacements as large as classical thermal motion's, the cubic forces are 22% of the harmonic ones. The strongest bonds set that figure, which says little of a loosely held atom. Over all the modes, most of which carry little heat, the phonons' widths are on average 9.8% of their frequencies. Four-phonon collisions make 21% of the scattering of those that carry the heat.", "Half of the heat is carried by phonons below 61 cm⁻¹, and nine tenths below 309, in a spectrum that reaches 1011 and whose widest gap runs from 709 to 816. Half is carried by free paths of over 5.3 nm, in modes that hold 1.5% of the heat capacity. Half is carried by phonons that are faster than 2.7 km/s, and half by those that live longer than 1.9 ps. These medians follow whichever modes still carry the heat, so more scattering can raise them.", "By frequency, in steps of 50 cm⁻¹ from zero, the shares of the heat are 41, 29, 9, 7, 2, 1, 2, 2 and 2%, with 4% above 450. By branch, counted from the lowest at each wavevector, the first 6 carry 16, 25, 13, 9, 9 and 5%, and the other 27 together 23%.", "These are the 8 modes with the largest shares of the heat on this mesh of 810 wavevectors, each with its number of equivalent wavevectors, its frequency, speed and lifetime, and their joint share: branch 2 at q = (0, 0, 1/5), ×2, 15 cm⁻¹, 2.7 km/s, 100 ps, 4.4%; branch 1 at q = (0, 0, 1/5), ×2, 15 cm⁻¹, 2.7 km/s, 90 ps, 3.9%; branch 2 at q = (0, 1/9, 0), ×2, 19 cm⁻¹, 2.9 km/s, 54 ps, 3.4%; branch 2 at q = (1/9, 0, 0), ×2, 18 cm⁻¹, 2.8 km/s, 44 ps, 2.7%; branch 2 at q = (1/9, 1/9, 0), ×4, 40 cm⁻¹, 4.2 km/s, 10 ps, 2.2%; branch 2 at q = (1/9, 1/9, −1/5), ×4, 42 cm⁻¹, 4.0 km/s, 10 ps, 2.0%; branch 1 at q = (1/9, 1/9, 0), ×4, 25 cm⁻¹, 2.9 km/s, 16 ps, 1.7%; branch 3 at q = (0, 1/9, 0), ×2, 41 cm⁻¹, 5.8 km/s, 4.3 ps, 1.1%. The modes nearest Γ also stand for the longer waves that the mesh misses, so their shares, and those of the lowest frequencies, depend on the mesh. The four-phonon rates are sampled at random, so the lifetime and share of a mode that is scattered mostly that way can be far off.", "It would be 21% higher without four-phonon scattering, the same with one isotope of each element, and 1% lower by relaxation times, which treat every collision as resisting the flow. Tunnelling between modes gives 29% of it, or 0.58 W/(m K), which is left out of the shares of the heat above. Our own correction for the longest sound waves, which phono3py's mesh samples poorly, gives 8% of the conductivity. In grains of 100 nm, whose walls scatter every phonon, it is 1.71 W/(m K), or 87% as much. That includes 0.58 W/(m K) of tunnelling, which was calculated again with the walls' scattering added to the modes' widths. Of the heat in those grains, tunnelling aside, half is carried below 78 cm⁻¹ and nine tenths below 348, and the lowest three branches carry 45%. With tunnelling, the conductivity within such a grain is 2.05 W/(m K) along a, 2.13 along b and 1.02 along c. Tunnelling isn't calculated again for the mean values without four-phonon scattering and with one isotope of each element, but is held at 0.58 W/(m K).", "By the fitted force constants, the lowest optical mode at Γ is 51 cm⁻¹, moving the atoms mostly along a, with 54% of its kinetic energy on La, 24% on Se and 12% on Ti; and the lowest mode of the waves that double the cell, at q = (0, 0, 1/2), is 33 cm⁻¹, moving the atoms mostly along b, with 50% of its kinetic energy on La, 30% on Se and 11% on Ti. Under 40 cm⁻¹ the fit can be off by tens of cm⁻¹, and can hide a weak instability. A mode can be low because its atoms are heavy, so these shares needn't show which atom is held most loosely.", "At 600 K its phonons are strongly damped. Heat then also shifts their frequencies, which is left out, and can change the value by a third or more.", "Its harmonic spectrum, by frozen waves, leaves it unsettled whether any mode is imaginary.", "The remaining notes are on the crystal's structure and ground state.", "At its size, the gap in r²SCAN is typically 20 to 40% too narrow, by our tests, and can be under half the real one."]}, "run_times": {"this_property": ["Drawing of randomly displaced supercells: 1 s on 4 vCPUs (AMD EPYC).", "r²SCAN single point, 88 runs: from 10 s (44 atoms, 12 k-points) to 33 s (55 atoms, 18 k-points) on 16 vCPUs (AMD EPYC), summing to 23 min.", "r²SCAN single point, 44 runs: from 20 s to 37 s (both of those: 33 atoms, 12 k-points) on 4 vCPUs (AMD EPYC), summing to 19 min.", "r²SCAN DFPT permittivity and Born charges with their ground state (11 atoms, 120 k-points, further k-points of its own for the field's response): 46 s on 16 vCPUs (AMD EPYC).", "phono3py and FourPhonon, phonon Boltzmann transport with three-phonon scattering and randomly sampled four-phonon processes, after a fit of force constants to given forces (11 atoms, 810 three-phonon q-points): 7.2 min on 16 vCPUs (AMD EPYC).", "Together these used 9.5 vCPU-hours."]}}